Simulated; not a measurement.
{"formula": "SrPdAu4", "space_group": "F-43m", "property": "electric field gradients and quadrupole couplings", "method": {"name": "r²SCAN", "program": "dft", "known_error": "These runs use's own PAW data, which differ from the ground state's."}, "notes": ["The gradients are for atoms at rest. Vzz is the tensor's principal value of largest size. A coupling is the size of eQVzz/h, for the isotope's tabulated quadrupole moment Q (Stone, IAEA, INDC(NDS)-0833, 2021).", "Spin–orbit coupling is left out, which can move the gradients at and beside Au. In our tests it moved some heavy elements' by next to nothing, and Bi's in Bi₂Se₃ by over half."], "structure": {"cell": {"a": 7.837}, "sites": [["Sr", "4a", 0, 0, 0], ["Pd", "4c", 0.25, 0.25, 0.25], ["Au", "16e", 0.6244, 0.6244, 0.6244]], "relaxed_in": "r²SCAN", "starting_structure": "a calculated one from the Alexandria database"}, "values": {"sites": {"Sr": {"Vzz_1e21_V_per_m2": 0.0}, "Pd": {"Vzz_1e21_V_per_m2": 0.0}, "Au": {"Vzz_1e21_V_per_m2": -24.5, "asymmetry": 0.0, "Vzz_axis": "along ⟨111⟩", "isotope": "197Au", "quadrupole_coupling_size_MHz": 324, "highest_NQR_line_MHz": 162}}}, "ground_state": {"method": "r²SCAN", "program": "dft", "energy_above_hull_meV_per_atom": 98, "magnetic_order": "none"}, "notes_on_the_results": {"notes": ["Among the atoms of Au, Vzz lies along 4 different directions.", "By Löwdin's projections in the DFT code, Au's d orbitals hold 9.70 electrons, and dxy + dx²−y² − (dxz + dyz)/2 − dz² is +0.05, with z along the axis of Vzz. These counts move charge from anions to cations, so they compare only between sites with like neighbours, and to about 0.03 electron. A positive imbalance makes Vzz more positive, but uneven p orbitals, which aren't counted, often outweigh it.", "The gradient at Au is less sure than the known error says. Those of linear gold(I) were 11 to 38% too small, and those of square-planar gold(III) up to 1.9 mm/s off, most of all where the measured one is near zero.", "The remaining notes are on the crystal's structure and ground state.", "The crystal lies 98 meV per atom above another structure of this formula, one built by analogy with a form of EuPdCu₄, in space group P-6m2."]}, "run_times": {"this_property": ["r²SCAN single point with electric field gradients (6 atoms, 15×15×15 k-mesh): 48 s on 4 vCPUs (Intel Xeon).", "r²SCAN single point with electric field gradients on a coarser k-mesh as a check (6 atoms, 12×12×12 k-mesh): 27 s on 4 vCPUs (Intel Xeon).", "r²SCAN single point (6 atoms, 9×9×9 k-mesh): 13 s on 4 vCPUs (Intel Xeon).", "Together these used 5.9 vCPU-minutes."]}}